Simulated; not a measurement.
{"formula": "LiInTeSe", "space_group": "Cc", "property": "orbital make-up of the electronic states", "method": {"name": "r²SCAN+rVV10, with Löwdin's projections of the states", "program": "our DFT code", "known_error": "In our tests on 61 crystals, our DFT code and VASP agreed within 0.05 eV on a centre and 1 point on a share nine times in ten, but another choice of orbitals often changes a share by 10 to 60% of itself, and typically moves a centre by 0.1 eV, or by 0.3 for an early metal's d and 0.7 for a metal's p."}, "notes": ["Our DFT code projects the states on free atoms' orbitals, made orthogonal by Löwdin's method, and our own script averages over energy, so counts and shares are approximate.", "A shell's centre is the mean energy of the middle 80% of its filled states, over all its element's atoms, and its marks are the means around their 10% and 90% points. Its count includes its share of the bonds, so a formally empty shell has one too.", "Energies are from the valence-band top, and states are counted down to −17 eV. A shell may have gaps between its marks, so its centre is a mean and needn't be a level. Weight in a distant band can pull a mark far out, and the centre too.", "The shares of the highest filled and the lowest empty state are means over any states that are degenerate with them. Those within 0.3 eV can differ, since a flatter band nearby can outweigh that state.", "The rest of the states lies in shells that aren't named, such as most elements' outer s, or in no orbital, as between the atoms. Most metals' empty p shells aren't projected on, so their neighbours' counts and shares take in part of that weight.", "These states are calculated without spin–orbit coupling, which would split In 5p, Se 4p and Te 5p.", "The remaining notes are on the crystal's structure and ground state.", "The gap in r²SCAN+rVV10 is typically 20 to 30% too narrow, by our tests.", "With spin–orbit coupling a gap in r²SCAN+rVV10 is usually too narrow, so it needn't be nearer the real one than the gap without."], "structure": {"cell": {"a": 8.766, "b": 8.769, "c": 7.408, "beta": 125.15}, "sites": [["Li", "4a", 0, 0.145, 0], ["In", "4a", 0.0274, 0.3822, 0.5004], ["Te", "4a", 0.1392, 0.117, 0.7511], ["Se", "4a", 0.1472, 0.3748, 0.2497]], "relaxed_in": "r²SCAN+rVV10", "starting_structure": "a calculated one from the Open Quantum Materials Database"}, "values": {"filled_shells": {"In 5s": {"electrons_per_atom": 1.1, "centre_eV": -5.63, "lower_mark_eV": -11.4, "upper_mark_eV": -4.0}, "In 5p": {"electrons_per_atom": 1.6, "centre_eV": null, "lower_mark_eV": null, "upper_mark_eV": -1.3}, "Te 5s": {"electrons_per_atom": 1.7, "centre_eV": -10.27, "lower_mark_eV": -10.7, "upper_mark_eV": -7.7}, "Te 5p": {"electrons_per_atom": 4.6, "centre_eV": -1.54, "lower_mark_eV": -3.9, "upper_mark_eV": -0.4}, "Se 4p": {"electrons_per_atom": 4.8, "centre_eV": -2.06, "lower_mark_eV": -4.3, "upper_mark_eV": -0.8}}, "shares_within_0.3_eV_of_the_valence_band_top_percent": {"Te 5p": 74, "Se 4p": 21, "In 5p": 2, "the rest": 2}, "shares_within_0.3_eV_of_the_conduction_band_bottom_percent": {"In 5s": 30, "Te 5p": 19, "Se 4p": 15, "Te 5s": 8, "In 5p": 1, "the rest": 27}, "shares_of_the_highest_filled_state_percent": {"Te 5p": 71, "Se 4p": 26, "In 5p": 1, "the rest": 2}, "shares_of_the_lowest_empty_state_percent": {"In 5s": 29, "Te 5p": 15, "Se 4p": 12, "Te 5s": 10, "In 5p": 1, "the rest": 33}}, "ground_state": {"method": "r²SCAN+rVV10", "program": "our DFT code", "energy_above_hull_meV_per_atom": 7, "magnetic_order": "none"}, "notes_on_the_results": {"notes": ["Part of In 5p lies far down, among the s bands, which pull its lower mark down to −11.6 eV, and can pull its centre too, which comes out at −4.28 eV, so neither is given as a value."]}, "run_times": {"this_property": ["Our DFT code, r²SCAN+rVV10 single point with density of states (8 atoms, 100 k-points, 900-point k-mesh for the density of states): 36 s on 16 vCPUs (AMD EPYC)."]}}